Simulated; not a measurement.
{"formula": "AgCuSe4", "space_group": "P2/c", "property": "band gap", "method": {"name": "HSE06, without phonons or spin–orbit coupling", "program": "dft", "known_error": "In our tests HSE06 closed several narrow gaps, of up to 0.3 eV, and an optical one of 0.75 eV. A zero can also be false where the real crystal has a lower symmetry."}, "notes": ["The calculation keeps the crystal's symmetry, so it could miss a gap that needs orbitals or charges to order, or atoms to pair.", "The remaining notes are on the crystal's structure and ground state.", "r²SCAN puts Cu's and Ag's filled d levels too high, so such a compound's gap is typically 0.6 to 1.1 eV too narrow, and can close."], "caution": "The crystal's structure or ground state is in some doubt; see the notes after the results.", "values": {"band_gap_eV": 0.0}, "structure": {"cell": {"a": 8.184, "b": 4.249, "c": 9.108, "beta": 121.82}, "sites": [["Ag", "2e", 0, -0.0021, 0.25], ["Cu", "2b", 0.5, 0.5, 0], ["Se", "4g", 0.2259, 0.4549, 0.717], ["Se", "4g", 0.3081, 0.1449, 0.5458]], "relaxed_in": "r²SCAN", "starting_structure": "a calculated one from the Alexandria database"}, "ground_state": {"method": "r²SCAN", "program": "dft", "energy_above_hull_meV_per_atom": 24, "band_gap_eV": 0.0, "magnetic_order": "none"}, "notes_on_the_results": {"notes": ["The bands touch, cross or nearly do, so any gap is under 0.05 eV.", "The band edges aren't followed once the gap has closed, so how far the bands overlap or have crossed is unknown.", "The remaining notes are on the crystal's structure and ground state.", "Learned potentials relaxed some other structures of this formula and put them higher, and DFT didn't calculate them, so one may still be lower."]}, "run_times": {"this_property": ["HSE06 single point with band energies (12 atoms, 60 k-points, bands at 9 k-points): 49 s on 16 vCPUs (AMD EPYC).", "HSE06 single point (12 atoms, 60 k-points): 31 s on 16 vCPUs (AMD EPYC).", "Together these used 21 vCPU-minutes."]}}